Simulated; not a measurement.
{"material": "amorphous SiO₂/largely crystalline HfO₂ with an oxide layer of 75% Al and 25% Pb", "family": "dipole layers between amorphous silica and largely crystalline hafnia", "design": {"dopant": "Pb", "codopant": "Al", "share": 75}, "added_cations_1e14_per_cm2": {"Al": 5.44, "Pb": 1.81}, "method": "Learned potentials made this structure. NEP89 quenched the two films, and PET-MAD relaxed them, and then, with every mass set to 25 u, melted the middle of the stack at 5000 K, held it at 3200 K for 4.5 ps, cooled it to 1400 K in 9 ps and then to 100 K, and relaxed it. r²SCAN at 500 eV (PAW, Γ point, dipole correction) then relaxed it for up to 12 steps, towards 0.12 eV/Å. Atoms tagged 0 stayed where the potentials put them, and those tagged 2 moved as one body. The undoped stacks' and crystalline oxides' values were calculated beforehand in the DFT code, with the same PAW files. A threshold shift is the vacuum step of a blank, which is the same stack with a layer of HfO₂, less this stack's.", "check_against_measurements": "This method missed its check: for six elements, differences between mean shifts were 0.32 V off, where 0.25 was allowed and predicting no change gives 0.44. That supports a large change's direction, and not its size. The other quantities are unchecked. Measured with Al alone, in other stacks: +40 mV for each 10¹⁴/cm² (Suarez-Segovia et al., IEEE Electron Device Letters), and +0.12 V for 0.56 nm of its oxide (Zheng et al., IEEE Transactions on Electron Devices, 2022). No measured shift was compared for Pb.", "limits": "There is no silicon channel, gate metal or fixed charge, and the layer was put at the interface by hand. The potentials have no explicit long-range electrostatics. PET-MAD's energies favour large dipoles more than r²SCAN's do, so it probably exaggerates differences between layers. The slab's free faces can set its gap. The melt's height is fixed by an assumed volume for each oxide, which the added thickness mostly repeats.", "note": "This is one small glass. Its step scatters from glass to glass by 0.6 to 1.2 V, depending on the layer, so only the mean of many is a prediction. A state's shares are as the DFT code divides it among the atoms, and another division would give other shares.", "zero_of_the_shifts": "The blank only adds HfO₂ to HfO₂, which should shift nothing, yet its vacuum step lies 0.26 ± 0.05 V from that of the stack with no layer, for an unknown cause. So the zero of these shifts is unsure by about that much, and those from the blank were mostly more negative than the measured ones. This layer's mean shift is negative from the blank and positive from the stack with no layer, so the calculation doesn't show which way it moves a threshold.", "threshold_shift_of_all_cells_V": {"mean": -0.208, "standard_error": 0.081, "cells": 128, "mean_from_the_stack_with_no_layer": 0.057}, "r2SCAN": {"vacuum_step_hafnia_less_silica_eV": -2.243, "slab_gap_eV": 3.903, "highest_filled_state_shares": {"O": 0.79, "Si": 0.03, "Hf": 0.0, "Pb": 0.17, "Al": 0.0}, "lowest_empty_state_shares": {"O": 0.4, "Si": 0.0, "Hf": 0.6, "Pb": 0.0, "Al": 0.0}, "threshold_shift_V": 0.953, "largest_force_left_eV_per_angstrom": 0.086, "dopants": {"Al": {"effective_coordination_number": 3.89, "oxygen_bond_angstrom": 1.761, "share_of_its_oxygens_on_Si": 0.48, "share_of_its_oxygens_on_Hf": 0.52}, "Pb": {"effective_coordination_number": 3.98, "oxygen_bond_angstrom": 2.428, "share_of_its_oxygens_on_Si": 0.62, "share_of_its_oxygens_on_Hf": 0.38}}, "Si_O_Si_bridges": 41, "oxygens_on_one_Si": 14, "O_O_bonds": 0}, "structure_from_the_learned_potentials": {"cell_angstrom": [10.5, 10.5, 29.0], "elements": "O Si O Si O O O Si Si Si Si O O O O O O O Si O O O O O O O O Si Si O O O Si Si Si Si O O O O O Si O Si Si O O Si O O O Si Si Si O O Si O O O O O O O O O O Si Si O O Si O O O Hf Hf O O O O Hf Hf O O Hf O O O Hf Hf O Hf O O O O O O Hf Hf Hf O Hf Hf O O O O O O O O O Hf Hf Hf O O O O Hf Hf O O O Hf O O Hf O Hf Hf O Hf O O O O Hf O O O O O Pb Al O Pb O O O O Al O Al Al O O Al Al O O", "tags": "0001110010001000011100110010001011000011000011100001111111001111101111101221112211222212211111211122221112111111111222212222221111212121221222221111111111111111111", "positions_angstrom": [[5.39, 8.342, 5.844], [2.246, 3.444, 5.928], [2.34, 6.485, 7.912], [3.627, 9.128, 10.638], [9.039, 5.263, 10.618], [5.837, 7.474, 14.878], [1.194, 2.421, 5.21], [0.856, 8.887, 6.427], [8.97, 4.092, 9.503], [4.861, 2.137, 6.543], [2.404, 6.354, 6.283], [0.125, 1.775, 7.536], [9.318, 9.588, 10.695], [1.341, 10.381, 5.989], [5.27, 7.155, 8.16], [6.27, 3.005, 6.555], [5.158, 4.375, 8.403], [3.564, 2.902, 10.372], [2.694, 1.519, 10.595], [4.667, 5.188, 15.67], [3.773, 2.955, 5.636], [7.704, 4.504, 8.438], [8.014, 9.144, 13.165], [2.461, 10.201, 14.388], [3.962, 6.274, 5.914], [1.108, 8.76, 8.024], [2.662, 8.093, 9.904], [6.443, 4.4, 7.407], [5.823, 9.786, 6.458], [7.312, 9.922, 5.869], [7.225, 0.408, 10.092], [1.628, 7.661, 5.688], [8.242, 4.803, 16.807], [3.542, 4.055, 15.175], [0.986, 2.712, 8.516], [5.941, 8.342, 9.015], [6.418, 5.698, 6.415], [5.719, 9.681, 8.087], [3.568, 0.191, 10.169], [9.565, 7.373, 12.044], [4.353, 1.982, 8.094], [0.433, 1.247, 6.032], [5.031, 0.62, 5.984], [8.786, 10.09, 6.422], [9.35, 8.978, 12.233], [5.131, 8.559, 10.414], [3.11, 9.129, 12.168], [1.553, 7.498, 8.926], [9.752, 8.802, 6.159], [9.444, 0.815, 5.57], [1.853, 4.984, 5.593], [1.246, 5.293, 13.576], [10.234, 6.238, 11.129], [5.926, 6.211, 15.92], [0.189, 9.647, 12.841], [2.176, 1.293, 12.089], [7.309, 1.889, 10.753], [6.045, 2.688, 10.132], [0.121, 3.906, 9.163], [8.699, 10.322, 8.037], [7.518, 8.328, 9.328], [4.278, 2.601, 15.048], [2.186, 3.829, 16.214], [0.37, 6.841, 9.758], [1.446, 1.664, 9.62], [2.088, 3.343, 7.527], [0.931, 5.525, 11.99], [8.248, 9.802, 9.513], [4.76, 3.034, 9.259], [8.613, 2.663, 10.171], [7.153, 1.835, 12.341], [5.295, 6.881, 6.558], [3.149, 2.699, 19.093], [7.766, 0.579, 23.785], [7.438, 9.329, 21.972], [5.166, 6.062, 19.407], [5.127, 9.403, 19.572], [0.916, 7.496, 20.15], [10.207, 0.584, 23.734], [4.909, 9.335, 21.776], [0.517, 0.636, 20.112], [1.948, 4.113, 18.316], [1.076, 4.079, 22.261], [2.515, 4.078, 23.787], [4.956, 7.583, 23.734], [8.912, 5.829, 23.361], [0.167, 1.524, 15.66], [7.766, 4.079, 23.79], [2.189, 2.329, 21.973], [9.871, 2.479, 19.642], [8.18, 7.723, 17.577], [8.946, 7.609, 19.57], [4.968, 2.237, 19.715], [0.182, 9.536, 15.797], [2.516, 0.578, 23.787], [7.831, 9.054, 15.972], [8.388, 5.732, 18.141], [6.213, 0.604, 20.152], [7.438, 2.33, 21.974], [3.66, 5.828, 23.362], [3.661, 9.327, 23.361], [6.326, 4.08, 22.262], [9.76, 7.251, 16.655], [9.82, 5.732, 19.681], [10.274, 9.156, 19.691], [2.188, 9.329, 21.972], [8.661, 1.658, 18.169], [6.24, 7.67, 20.087], [2.797, 0.66, 16.795], [0.842, 4.061, 20.114], [1.413, 9.362, 18.498], [5.723, 4.136, 19.983], [5.492, 10.136, 14.569], [3.83, 7.804, 19.433], [2.113, 0.818, 18.702], [1.075, 0.579, 22.262], [8.912, 2.329, 23.362], [10.207, 4.084, 23.731], [10.161, 2.336, 21.777], [8.783, 4.035, 19.943], [7.767, 7.579, 23.786], [1.076, 7.579, 22.259], [8.911, 9.329, 23.361], [2.516, 7.577, 23.785], [10.16, 9.338, 21.775], [10.16, 5.838, 21.776], [2.178, 7.363, 18.421], [2.84, 4.811, 13.877], [3.404, 5.514, 18.549], [9.004, 0.188, 16.465], [2.188, 5.828, 21.972], [4.92, 0.619, 16.272], [6.326, 7.579, 22.261], [3.682, 0.357, 19.786], [6.325, 0.578, 22.26], [9.009, 9.61, 18.154], [7.439, 5.828, 21.975], [10.207, 7.584, 23.732], [0.804, 5.79, 18.248], [3.661, 2.328, 23.363], [4.911, 2.335, 21.778], [4.956, 4.083, 23.734], [4.957, 0.58, 23.733], [4.91, 5.838, 21.777], [7.211, 1.098, 16.045], [3.44, 7.947, 14.317], [7.172, 2.201, 17.401], [2.197, 7.704, 16.479], [5.088, 1.419, 12.952], [1.029, 6.747, 14.316], [7.017, 3.842, 17.103], [5.221, 9.695, 17.587], [9.61, 4.05, 16.512], [6.868, 8.943, 14.488], [5.485, 1.884, 17.803], [1.811, 10.226, 12.767], [0.385, 3.285, 15.618], [0.794, 2.372, 18.158], [7.523, 5.816, 15.704], [0.58, 7.774, 15.694], [1.447, 0.265, 15.647], [0.363, 4.079, 14.106], [5.939, 6.682, 17.514]]}, "structure_after_r2SCAN": {"cell_angstrom": [10.5, 10.5, 29.0], "elements": "O Si O Si O O O Si Si Si Si O O O O O O O Si O O O O O O O O Si Si O O O Si Si Si Si O O O O O Si O Si Si O O Si O O O Si Si Si O O Si O O O O O O O O O O Si Si O O Si O O O Hf Hf O O O O Hf Hf O O Hf O O O Hf Hf O Hf O O O O O O Hf Hf Hf O Hf Hf O O O O O O O O O Hf Hf Hf O O O O Hf Hf O O O Hf O O Hf O Hf Hf O Hf O O O O Hf O O O O O Pb Al O Pb O O O O Al O Al Al O O Al Al O O", "tags": "0001110010001000011100110010001011000011000011100001111111001111101111101221112211222212211111211122221112111111111222212222221111212121221222221111111111111111111", "positions_angstrom": [[5.39, 8.342, 5.844], [2.246, 3.444, 5.928], [2.34, 6.485, 7.912], [3.646, 9.14, 10.626], [9.123, 5.238, 10.688], [6.193, 7.704, 14.974], [1.194, 2.421, 5.21], [0.856, 8.887, 6.427], [8.986, 4.11, 9.518], [4.861, 2.137, 6.543], [2.404, 6.354, 6.283], [0.125, 1.775, 7.536], [9.418, 9.552, 10.654], [1.341, 10.381, 5.989], [5.27, 7.155, 8.16], [6.27, 3.005, 6.555], [5.158, 4.375, 8.403], [3.591, 2.926, 10.366], [2.729, 1.54, 10.585], [5.056, 5.408, 15.705], [3.773, 2.955, 5.636], [7.704, 4.504, 8.438], [8.192, 9.25, 13.149], [2.724, 10.327, 14.364], [3.962, 6.274, 5.914], [1.108, 8.76, 8.024], [2.65, 8.13, 9.906], [6.443, 4.4, 7.407], [5.823, 9.786, 6.458], [7.312, 9.922, 5.869], [7.296, 0.388, 10.149], [1.628, 7.661, 5.688], [8.662, 5.07, 16.891], [3.909, 4.303, 15.201], [0.986, 2.712, 8.516], [5.941, 8.342, 9.015], [6.418, 5.698, 6.415], [5.719, 9.681, 8.087], [3.585, 0.202, 10.164], [9.664, 7.383, 12.082], [4.353, 1.982, 8.094], [0.433, 1.247, 6.032], [5.031, 0.62, 5.984], [8.786, 10.09, 6.422], [9.496, 9.003, 12.21], [5.142, 8.556, 10.414], [3.193, 9.144, 12.174], [1.553, 7.498, 8.926], [9.752, 8.802, 6.159], [9.444, 0.815, 5.57], [1.853, 4.984, 5.593], [1.55, 5.476, 13.607], [10.326, 6.235, 11.173], [6.309, 6.439, 15.99], [0.336, 9.663, 12.824], [2.245, 1.333, 12.09], [7.344, 1.889, 10.755], [6.062, 2.645, 10.117], [0.121, 3.906, 9.163], [8.699, 10.322, 8.037], [7.521, 8.332, 9.336], [4.618, 2.835, 15.082], [2.592, 4.106, 16.283], [0.395, 6.818, 9.77], [1.475, 1.68, 9.62], [2.088, 3.343, 7.527], [1.091, 5.627, 12.039], [8.292, 9.785, 9.52], [4.782, 3.026, 9.253], [8.629, 2.678, 10.17], [7.202, 1.886, 12.345], [5.295, 6.881, 6.558], [3.567, 2.97, 19.149], [8.181, 0.869, 23.862], [7.853, 9.619, 22.048], [5.581, 6.345, 19.472], [5.558, 9.682, 19.644], [1.348, 7.798, 20.223], [10.622, 0.874, 23.811], [5.324, 9.625, 21.852], [0.963, 0.923, 20.176], [2.382, 4.404, 18.387], [1.491, 4.369, 22.337], [2.93, 4.367, 23.864], [5.371, 7.873, 23.81], [9.327, 6.119, 23.437], [0.596, 1.745, 15.758], [8.181, 4.369, 23.866], [2.604, 2.619, 22.049], [10.315, 2.748, 19.7], [8.612, 7.983, 17.61], [9.385, 7.886, 19.62], [5.379, 2.519, 19.785], [0.571, 9.758, 15.854], [2.931, 0.868, 23.863], [8.236, 9.3, 15.999], [8.794, 6.004, 18.225], [6.637, 0.887, 20.236], [7.853, 2.62, 22.05], [4.076, 6.118, 23.438], [4.076, 9.617, 23.437], [6.741, 4.37, 22.338], [10.174, 7.467, 16.691], [10.242, 6.012, 19.751], [10.696, 9.44, 19.75], [2.603, 9.619, 22.049], [9.1, 1.906, 18.243], [6.659, 7.949, 20.164], [3.224, 0.868, 16.82], [1.281, 4.339, 20.186], [1.82, 9.64, 18.54], [6.131, 4.418, 20.072], [5.829, 10.368, 14.668], [4.25, 8.095, 19.48], [2.545, 1.096, 18.73], [1.49, 0.869, 22.338], [9.327, 2.619, 23.439], [10.622, 4.374, 23.807], [10.576, 2.626, 21.853], [9.232, 4.302, 20.014], [8.182, 7.869, 23.863], [1.491, 7.869, 22.335], [9.326, 9.619, 23.438], [2.931, 7.867, 23.861], [10.575, 9.628, 21.851], [10.574, 6.128, 21.852], [2.593, 7.646, 18.466], [3.176, 5.028, 13.897], [3.822, 5.797, 18.622], [9.414, 0.433, 16.501], [2.603, 6.117, 22.049], [5.376, 0.892, 16.347], [6.74, 7.869, 22.337], [4.103, 0.634, 19.829], [6.74, 0.868, 22.337], [9.449, 9.859, 18.182], [7.854, 6.118, 22.051], [10.622, 7.874, 23.808], [1.225, 6.077, 18.326], [4.076, 2.618, 23.439], [5.326, 2.624, 21.855], [5.371, 4.373, 23.81], [5.372, 0.87, 23.809], [5.324, 6.127, 21.853], [7.607, 1.348, 16.129], [3.795, 8.107, 14.306], [7.612, 2.454, 17.486], [2.586, 7.942, 16.512], [5.158, 1.547, 12.993], [1.396, 6.95, 14.334], [7.452, 4.091, 17.178], [5.688, 9.974, 17.671], [10.041, 4.322, 16.624], [7.188, 9.159, 14.563], [5.922, 2.166, 17.893], [1.941, 10.272, 12.793], [0.796, 3.512, 15.746], [1.226, 2.659, 18.2], [7.922, 6.079, 15.796], [0.972, 7.997, 15.714], [1.857, 0.466, 15.691], [0.725, 4.257, 14.212], [6.316, 6.909, 17.582]]}, "run_times": ["melt and quench of 2 cells with the learned potential PET-MAD, 64 runs (163 atoms): 2,264 to 5,360 s each on 4 vCPUs (AMD EPYC, Intel Xeon).", "r²SCAN relaxation, 128 runs (163 atoms): 98 to 851 s each on 16 vCPUs (AMD EPYC, Intel Xeon).", "HSE06 single point, 4 runs (163 atoms): 408 to 839 s each on 16 vCPUs (AMD EPYC, Intel Xeon)."]}